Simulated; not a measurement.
{"formula": "Co8Si", "space_group": "I4/mmm", "property": "electric field gradients and quadrupole couplings", "method": {"name": "r²SCAN", "program": "dft", "known_error": "In our tests on 74 crystals, none a known magnet or with a U, 83 quadrupole couplings lay typically 10% from the measured ones, but small ones can be far off, and in four salts with nearly degenerate d orbitals Fe's Mössbauer splittings were mostly 1.6 to 3 times too large."}, "notes": ["The gradients are for atoms at rest. Vzz is the tensor's principal value of largest size. A coupling is the size of eQVzz/h, for the isotope's tabulated quadrupole moment Q (Stone, IAEA, INDC(NDS)-0833, 2021). A site's number counts its element's sites in the structure's order.", "The gradients are those of the magnetic state, whose order, uneven filling of the orbitals or slight distortion can give a site a gradient or an asymmetry that the structure's symmetry forbids. Where it makes a site's atoms differ, the largest is given. An NQR line leaves out the hyperfine field of that order, which would split it.", "The remaining notes are on the crystal's structure and ground state.", "r²SCAN puts the magnetic metals Cr, Fe and Co too low in energy beside many of their compounds, so one that has been made can seem unstable, most of all where that element is among its competing phases.", "r²SCAN can give a metal moments that are too large, or that the real one lacks, and can choose the wrong order."], "caution": "Some of these results are doubtful; see the notes after them.", "values": {"sites": {"Co1": {"Vzz_1e21_V_per_m2": -0.43, "asymmetry": 0.16, "Vzz_axis": "along c", "isotope": "59Co", "quadrupole_coupling_size_MHz": 4.33, "highest_NQR_line_MHz": 0.926}, "Co2": {"Vzz_1e21_V_per_m2": -1.4, "asymmetry": 0.8, "Vzz_axis": "at right angles to c (towards a neighbouring Co)", "isotope": "59Co", "quadrupole_coupling_size_MHz": 14.3, "highest_NQR_line_MHz": 2.85}, "Si": {"Vzz_1e21_V_per_m2": 0.01}}}, "structure": {"cell": {"a": 7.429, "c": 3.535}, "sites": [["Co", "8h", 0.3322, 0.3322, 0], ["Co", "8i", 0.336, 0, 0], ["Si", "2a", 0, 0, 0]], "relaxed_in": "r²SCAN", "starting_structure": "a calculated one from the Alexandria database"}, "ground_state": {"method": "r²SCAN", "program": "dft", "energy_above_hull_meV_per_atom": 55, "magnetic_order": "ferromagnetic"}, "notes_on_the_results": {"notes": ["By Löwdin's projections, Co1's d orbitals hold 7.78 electrons, and dxy + dx²−y² − (dxz + dyz)/2 − dz² is −0.04, with z along the axis of Vzz; Co2's d orbitals hold 7.78 electrons, and dxy + dx²−y² − (dxz + dyz)/2 − dz² is −0.04, with z along the axis of Vzz. These counts move charge from anions to cations, so they compare only between sites with like neighbours, and to about 0.03 electron. A positive imbalance makes Vzz more positive, but uneven p orbitals, which aren't counted, often outweigh it.", "At Si, a coarser mesh of k-points may change the gradient by up to a quarter, or by 0.04 × 10²¹ V/m² where it is small.", "At Si the asymmetry comes out as 0.00. Only Vzz is given as a value, and it shows only that the gradient is near zero, since in a metal so small a one may be mostly the k-mesh's noise."]}, "run_times": {"this_property": ["r²SCAN single point with electric field gradients, 2 runs (9 atoms, spin-polarised): 59 s (2,187 k-points) and 87 s (3,993 k-points) on 16 vCPUs (AMD EPYC).", "r²SCAN single point (9 atoms, 1,029 k-points, spin-polarised): 95 s on 4 vCPUs (AMD EPYC).", "Together these used 45 vCPU-minutes."]}}